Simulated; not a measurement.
{"formula": "Cs3As", "space_group": "P6_3cm", "property": "relaxed structure and ground state", "method": {"name": "r²SCAN", "program": "VASP 6.6.1", "in_general": "The crystal is relaxed with density functional theory in VASP, a plane-wave PAW code, using r²SCAN, a meta-GGA functional, with spin. DFT starts from a learned potential's guess (PET-MAD or PET-OMat) where that lies near the starting structure, and from the starting structure too where the guess goes far. A few collinear magnetic orders are tried wherever a moment survives, and the relaxation keeps the starting symmetry unless such an order lowers it. All this is at 0 K, for perfectly ordered crystals, without zero-point energy, spin–orbit coupling, a Hubbard U or long-range dispersion forces. VASP gives the energies, forces and stresses, and our own optimiser moves the atoms and the cell, with the stress corrected for the finite cutoff."}, "structure": {"cell": {"a": 10.851, "c": 11.252}, "sites": [["Cs", "2a", 0, 0, 0], ["Cs", "4b", "1/3", "2/3", 0.135], ["Cs", "6c", 0.2906, 0, 0.2467], ["Cs", "6c", 0.3703, 0, 0.9159], ["As", "6c", 0.3274, 0, 0.5805]], "relaxed_in": "r²SCAN", "starting_structure": "a measured one from the Crystallography Open Database", "before_relaxation": {"space_group": "P6_3cm", "cell": {"a": 10.783, "c": 11.147}, "sites": [["Cs", "2a", 0, 0, 0], ["Cs", "4b", "1/3", "2/3", 0.1258], ["Cs", "6c", 0.2957, 0, 0.2427], ["Cs", "6c", 0.3669, 0, 0.9112], ["As", "6c", 0.3284, 0, 0.5773]]}}, "values": {"volume_Å3_per_atom": 47.81, "density_g_per_cm3": 4.11, "formation_energy_eV_per_atom": -0.418, "cohesive_energy_eV_per_atom": 1.65, "band_gap_eV": 0.31, "least_direct_gap_eV": 0.35, "magnetic_order": "none"}, "measured": ["Measured at an unlisted temperature: a = 10.783 Å and c = 11.147 Å (Hirt and Deiseroth, Zeitschrift für Kristallographie - New Crystal Structures 218, 6, 2003; COD 8100296). The relaxed volume is 2.2% larger. In the measured cell, the relaxed fractional coordinates put every atom within 0.06 Å of its measured place."], "notes_on_the_results": {"notes": ["Relaxed Cs₃As: space group P6_3cm, 24 atoms in the primitive cell, 47.81 Å³ per atom, 4.11 g/cm³", "Neighbours: Cs1 has 3 As at 3.67 Å [CsAs₃, with angles of 114°]. Cs2 has 3 As at 3.70 Å [CsAs₃, with angles of 117°]. Cs3 has 3 As (1 at 3.78 and 2 at 3.85 Å) and 1 Cs at 3.82 Å [CsAs₃, with angles of 106 and 121°; 1 more As at 4.55 Å]. Cs4 has 4 As (1 at 3.77, 1 at 3.80 and 2 at 4.23 Å) and 7 Cs at 3.82 to 4.23 Å [CsAs₄ tetrahedron, uneven bonds, angles 93 to 126°]. As has 10 Cs at 3.67 to 4.23 Å.", "Formation energy: −0.418 eV per atom, from bcc Cs (space group Im-3m) and black As (space group Cmce, not its usual form).", "Magnetism: no moments survive from a start with parallel spins.", "Band gap (r²SCAN): 0.31 eV, indirect, from M to Γ. The least direct gap is 0.35 eV, at Γ."]}, "run_times": {"this_calculation": ["VASP, r²SCAN single point (24 atoms, 2×2×2 k-mesh, spin-polarised, light settings): 17 min on 4 vCPUs (Intel Xeon).", "The learned potential PET-OMat, finite-difference Hessian to precondition DFT's relaxation, 2 runs (24 atoms): 9 to 11 s each on 4 vCPUs (AMD EPYC).", "VASP, r²SCAN relaxation, 2 runs (24 atoms): 18 min (3×3×3 k-mesh, 3 steps) and 21 min (18 k-points, 5 steps) on 16 vCPUs (AMD EPYC).", "VASP, r²SCAN single point with band energies (24 atoms, 3×3×3 k-mesh, bands at 65 k-points): 38 min on 16 vCPUs (AMD EPYC).", "Together these used 22 vCPU-hours."]}}